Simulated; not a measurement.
{"formula": "C3H7NNiO7", "space_group": "P2_12_12_1", "property": "effective masses", "method": {"name": "r²SCAN+U+rVV10 without spin–orbit coupling or phonons, as the bare bands' conductivity masses, averaged over each edge's carriers at 300 K", "program": "The DFT code and BoltzTraP2 26.3.1"}, "notes": ["A carrier's mass is the harmonic mean over directions.", "The distance to the next band is the least at one k-point, among the states within 0.1 eV of the edge.", "The moments are held in their order, which a real crystal may have lost at 300 K. Another order, even of nearly the same energy, can halve or double a heavy mass.", "These masses can depend strongly on the U, and with the same U two codes differed by a quarter in one of our tests. Real carriers in such a crystal may hop as small polarons, which are left out.", "Coordinates of k are in the reciprocal axes of the conventional cell.", "The remaining notes are on the crystal's structure and ground state.", "In our tests on oxides of divalent Mn or Ni, the gap in r²SCAN with a U was mostly too narrow, by up to 1.8 eV.", "r²SCAN+U+rVV10 can choose the wrong magnetic order, or give one to a crystal that really has none."], "caution": "Some of these results are doubtful; see the notes after them.", "values": {"electron_mass_mₑ": 11, "electron_masses_by_direction_mₑ": {"along b": 6.0, "along c": 12, "along a": 38}, "electron_density_of_states_mass_mₑ": 7.8, "effective_density_of_conduction_states_at_300_K_per_cm3": 5.5e+20, "conduction_bottom_at": "zone-boundary point k = (0.5, 0.5, 0)", "distance_to_the_next_conduction_band_of_its_spin_eV": 0.0, "hole_mass_mₑ": 20, "hole_masses_by_direction_mₑ": {"along b": 13, "along a": 26, "along c": 27}, "hole_density_of_states_mass_mₑ": 14, "effective_density_of_valence_states_at_300_K_per_cm3": 1.3e+21, "valence_top_at": "near k = (0.2, 0.12, 0)", "distance_to_the_next_valence_band_of_its_spin_eV": 0.0}, "structure": {"cell": {"a": 7.549, "b": 7.829, "c": 12.498}, "sites": [["N", "4a", 0.0304, 0.067, 0.2489], ["H", "4a", 0.0212, 0.564, 0.3275], ["H", "4a", 0.0661, 0.6117, 0.1974], ["H", "4a", 0.0848, 0.1857, 0.7293], ["H", "4a", 0.1418, 0.1438, 0.2502], ["H", "4a", 0.1232, 0.3083, 0.0402], ["H", "4a", 0.1663, 0.9068, 0.3365], ["H", "4a", 0.224, 0.2023, 0.4748], ["Ni", "4a", 0.0436, 0.4914, 0.5796], ["C", "4a", 0.0505, 0.7331, 0.7565], ["C", "4a", 0.1814, 0.7616, 0.0376], ["C", "4a", 0.2174, 0.2702, 0.9776], ["O", "4a", 0.0349, 0.836, 0.0425], ["O", "4a", 0.0777, 0.8992, 0.2766], ["O", "4a", 0.103, 0.8605, 0.8094], ["O", "4a", 0.146, 0.659, 0.6888], ["O", "4a", 0.1511, 0.6365, 0.4589], ["O", "4a", 0.1877, 0.1327, 0.9278], ["O", "4a", 0.2273, 0.6443, 0.1015]], "relaxed_in": "r²SCAN+U+rVV10 (U = 2.4 eV on Ni)", "starting_structure": "a measured one from the Crystallography Open Database"}, "ground_state": {"method": "r²SCAN+U+rVV10", "program": "dft", "energy_above_hull_meV_per_atom": 217, "magnetic_order": "antiferromagnetic"}, "notes_on_the_results": {"notes": ["The valence band comes within 0.02 eV of its top at a point near k = (0.22, 0.11, 0) too."], "on_the_method": {"known_error": "We have no test on magnets or on bands as narrow as its electrons' and holes', whose masses depend strongly on the functional and the U, and whose real carriers often hop as small polarons."}}, "run_times": {"this_property": ["r²SCAN+U+rVV10 single point with band energies, 7 runs (76 atoms, 75 k-points, spin-polarised): from 2.1 min (bands at 1 k-point) to 9.2 min (bands at 160 k-points) on 16 vCPUs, summing to 43 min.", "BoltzTraP2, band interpolation and Boltzmann transport (76 atoms, 24 bands, 186 irreducible k-points): 4 s on 4 vCPUs (AMD EPYC).", "Together these used 12 vCPU-hours."]}}